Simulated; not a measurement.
{"formula": "C10H5IO3", "space_group": "P-1", "property": "relaxed structure and formation energy", "method": {"name": "r²SCAN+rVV10", "program": "dft", "known_error": "On molecular and organic crystals with hydrogen in our tests, none with a Hubbard U, it put 14 formation energies 0.1 eV per atom below their measured enthalpies, and made volumes 5% too small, on average. Its competing phases and elements may have used any of our builds. Put on one zero, their energies agreed within 0.13 meV per atom in nine of ten, but about one magnetic run in fifty ended in another state."}, "notes": ["The values with spin–orbit coupling rest on a further run, with no atom moved. All the others leave it out.", "The hull is built from a list of measured and predicted phases of these elements, in the same method. Most of those were relaxed by a learned potential and then loosely by DFT, which in a few left the potential's cell as it was.", "The formation energy leaves out zero-point energy, which matters with so much hydrogen.", "The cohesive energy is relative to free atoms, and not to free molecules.", "An organic compound can lie far above the hull and still keep, since its bonds change only over high barriers.", "The groups are judged by their atoms' distances, and leave out bonds to metals.", "A label such as C1 counts that element's sites, in the structure's order.", "The formation energy is relative to graphite, H₂ molecules, O₂ molecules and solid I₂.", "Our list of phases has no other structure of this formula, so none was compared.", "In a crystal of molecules, the gap in r²SCAN+rVV10 was typically 35 to 45% narrower than by G₀W₀ in our tests."], "structure": {"cell": {"a": 6.511, "b": 6.634, "c": 10.384, "alpha": 78.75, "beta": 86.43, "gamma": 76.54}, "sites": [["C", "2i", 0.0146, 0.3273, 0.1628], ["C", "2i", 0.0359, 0.1705, 0.7979], ["C", "2i", 0.0436, 0.2854, 0.3054], ["C", "2i", 0.0818, 0.739, 0.4655], ["C", "2i", 0.1302, 0.1996, 0.5702], ["C", "2i", 0.1382, 0.6947, 0.6051], ["C", "2i", 0.1775, 0.7669, 0.2361], ["C", "2i", 0.1901, 0.1527, 0.7006], ["C", "2i", 0.2371, 0.7222, 0.3661], ["C", "2i", 0.2435, 0.2298, 0.3522], ["H", "2i", 0.0819, 0.1399, 0.8997], ["H", "2i", 0.1505, 0.6127, 0.869], ["H", "2i", 0.3558, 0.1066, 0.7249], ["H", "2i", 0.3833, 0.2208, 0.2892], ["H", "2i", 0.401, 0.6689, 0.3947], ["O", "2i", 0.1596, 0.2989, 0.0833], ["O", "2i", 0.291, 0.1854, 0.4784], ["O", "2i", 0.3227, 0.647, 0.6408], ["I", "2i", 0.4069, 0.7392, 0.0869]], "relaxed_in": "r²SCAN+rVV10", "before_relaxation": {"source": "a measured one from the Crystallography Open Database", "space_group": "P-1", "cell": {"a": 6.574, "b": 6.798, "c": 10.437, "alpha": 79.03, "beta": 86.45, "gamma": 76}, "sites": [["C", "2i", 0.0169, 0.3281, 0.1638], ["C", "2i", 0.0314, 0.1711, 0.7983], ["C", "2i", 0.0449, 0.2856, 0.3074], ["C", "2i", 0.0828, 0.738, 0.4637], ["C", "2i", 0.127, 0.2003, 0.5722], ["C", "2i", 0.1377, 0.6947, 0.604], ["C", "2i", 0.1794, 0.767, 0.2366], ["C", "2i", 0.1858, 0.154, 0.7022], ["C", "2i", 0.239, 0.7222, 0.3657], ["C", "2i", 0.2417, 0.2311, 0.3546], ["H", "2i", 0.0684, 0.1409, 0.8877], ["H", "2i", 0.1212, 0.6199, 0.8689], ["H", "2i", 0.3297, 0.1115, 0.7246], ["H", "2i", 0.3547, 0.2242, 0.293], ["H", "2i", 0.3831, 0.6814, 0.3876], ["O", "2i", 0.1616, 0.2995, 0.0863], ["O", "2i", 0.2896, 0.1863, 0.4812], ["O", "2i", 0.3193, 0.6481, 0.6406], ["I", "2i", 0.4087, 0.7408, 0.0875]]}}, "values": {"formation_energy_eV_per_atom": -0.168, "energy_above_hull_meV_per_atom": 308, "cohesive_energy_eV_per_atom": 5.37, "band_gap_eV": 2.35, "gap_is_direct": false, "least_direct_gap_eV": 2.38, "density_g_per_cm3": 2.33, "volume_Å3_per_atom": 11.26, "magnetic_order": "none", "formation_energy_with_spin_orbit_eV_per_atom": -0.167, "band_gap_with_spin_orbit_eV": 2.3, "least_direct_gap_with_spin_orbit_eV": 2.33, "covalent_groups_of_non_metals_per_formula_unit": {"C10H5IO3": 1}, "dimensions_of_bonding": 0, "is_polar": false, "nearest_neighbours_Å": {"C–H": 1.08, "C–O": 1.22, "C–C": 1.36, "C–I": 2.09}, "neighbours": {"C1 and C10": "1 H at 1.08 to 1.10 Å, 1 O at 1.22 to 1.33 Å and 1 C at 1.36 to 1.47 Å (O–C–C 124 to 125°)", "C2, C8 and C9": "1 H at 1.08 Å and 2 C at 1.38 to 1.40 Å (C–C–C 119 to 120°)", "C3 and C4": "3 C at 1.36 to 1.47 Å", "C5 and C6": "1 O at 1.23 to 1.37 Å and 2 C at 1.39 to 1.47 Å", "C7": "2 C at 1.38 and 1.40 Å (121° apart) and 1 I at 2.09 Å", "H1, H2, H3, H4 and H5": "1 C at 1.08 to 1.10 Å", "O1 and O3": "1 C at 1.22 to 1.23 Å", "O2": "2 C at 1.33 and 1.37 Å (119° apart)", "I": "1 C at 2.09 Å"}, "lowest_mixture_of_other_formulas": [{"formula": "C", "share_of_atoms": 0.513}, {"formula": "H2O", "space_group": "R-3", "share_of_atoms": 0.395, "formation_energy_eV_per_atom": -1.067, "structure_is_from": "the Materials Project"}, {"formula": "I2", "share_of_atoms": 0.053}, {"formula": "CO2", "space_group": "Pa-3", "share_of_atoms": 0.04, "formation_energy_eV_per_atom": -1.384, "structure_is_from": "the Materials Project"}], "energy_above_that_mixture_meV_per_atom": 308}, "measured": ["Measured at 100 K: a = 6.574 Å, b = 6.798 Å, c = 10.437 Å, α = 79.03°, β = 86.45° and γ = 76.00° (Ishikawa, Acta Crystallographica E, 2014; COD 2239636). The relaxed volume is 3.7% smaller. In the measured cell, the relaxed fractional coordinates put every atom but H within 0.04 Å of its measured place, and every H within 0.19 Å. A measured place of H is often rough, above all where it was found with X-rays, which hardly see H and put it too near the atom that it is bonded to.", "Measured: volume 11.69 Å³/atom (100 K, diffraction)."], "notes_on_the_results": {"notes": ["DFT reaches this structure both by itself and after a learned potential has taken the relaxation's first steps. No distortion of lower symmetry was looked for, except any that an order of spins or orbitals brings, so the crystal may be unstable against one.", "The strongest bonds, judged by their lengths, form separate C₁₀H₅O₃I groups, and the shortest contact between those is H–H at 2.45 Å. Between atoms other than H it is O–O at 3.08 Å.", "No moments survive from a start with parallel spins.", "The band gap is indirect, from the zone-boundary point k = (0.5, 0, 0) to a point near k = (0.35, 0.22, 0.49). The least direct gap lies at a point near k = (0.27, 0, −0.17). Here k is in the reciprocal axes of the conventional cell."]}, "run_times": {"relaxation_and_ground_state": ["The learned potential PET-MAD, first guess at the structure, which DFT may not use (38 atoms): 23 s on 4 vCPUs (AMD EPYC).", "r²SCAN+rVV10 single point, 3 runs (38 atoms): from 8 s to 10 s (both of those: 24 k-points, spin-polarised) on 16 vCPUs, summing to 27 s.", "r²SCAN+rVV10 relaxation, 5 runs (38 atoms): from 9 s (18 k-points, 9 steps) to 36 s (24 k-points, 14 steps) on 16 vCPUs, summing to 97 s.", "r²SCAN+rVV10 single point with band energies, 3 runs (38 atoms, 24 k-points): from 7 s (bands at 15 k-points) to 20 s (bands at 75 k-points) on 16 vCPUs, summing to 42 s.", "r²SCAN+rVV10+SOC single point with band energies (38 atoms, 18 k-points, bands at 15 k-points): 12 s on 16 vCPUs (AMD EPYC).", "Together these used 49 vCPU-minutes."]}}